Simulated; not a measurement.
{"formula": "PbZrO3", "space_group": "Pm-3m", "property": "vacancy", "of": {"defect": "Zr vacancy", "charge": 0}, "method": {"name": "r²SCAN supercell, relaxed in a fixed cell", "program": "dft", "known_error": "In 25 pure metals the vacancy's energy was 0.3 eV from the measured one on average and up to 1.1 eV off, and five vacancies other than O's in compounds with a gap were 0.2 to 1.1 eV too low; no alloy or metallic compound was checked, and of magnetic compounds only two oxides, whose O vacancies were 0.3 and 0.9 eV too high."}, "notes": ["Only the neutral defect was calculated, though in a crystal with a gap a charged one may cost less.", "The values leave out spin–orbit coupling.", "The remaining notes are on the crystal's structure and ground state.", "The gap in r²SCAN is typically 20 to 30% too narrow, by our tests.", "With spin–orbit coupling a gap in r²SCAN is usually too narrow, so it needn't be nearer the real one than the gap without."], "caution": "The crystal's structure or ground state is in some doubt; see the notes after the results.", "values": {"formation_energy_with_its_atom_put_in_its_element_eV": null, "element_as": null, "change_of_net_moment_muB": null}, "structure": {"cell": {"a": 4.16}, "sites": [["Pb", "1a", 0, 0, 0], ["Zr", "1b", 0.5, 0.5, 0.5], ["O", "3c", 0, 0.5, 0.5]], "relaxed_in": "r²SCAN", "starting_structure": "a calculated one from the Materials Project"}, "ground_state": {"method": "r²SCAN", "program": "dft", "energy_above_hull_meV_per_atom": 92, "magnetic_order": "none"}, "notes_on_the_results": {"notes": ["Its energy isn't settled. Of the 15 atoms over 5.9 Å away, it moves 1 by more than the 0.5 Å that is allowed. The largest such move is O's 0.60 Å, so the supercell may be too small for it, or the crystal unstable. The crystal itself has a lower form, into which the defect lets it relax. With the atom put back, the supercell of 60 atoms relaxes to 57 meV per atom under the crystal, or 3.44 eV in all. There O has moved furthest, by 0.36 Å, and to within 0.1 Å the space group is R3c. In a supercell of 60 atoms that repeats every 10.2 Å, the calculation gave 14.53 eV for the vacancy, against ω-Zr (space group P6/mmm, lower in r²SCAN than its usual form). The vacancy is set against the supercell relaxed without it, which lies 3.44 eV under the undistorted crystal. A lone vacancy's energy in this crystal may be very different, so nothing here counts as a value. A learned potential (PET-OMat) finds the crystal itself ready to distort, as DFT does, so DFT started from the undistorted crystal. There was no general search for other minima, and one may be lower. Three further starting structures for DFT had a new bond or two between the vacancy's anions. One of those gave the lowest form. Its lead over the other forms may include the crystal's own gain.", "The remaining notes are on the crystal's structure and ground state.", "Another structure of this formula, a measured one (COD 2003071) in space group Pbam, lies 58 meV per atom below the crystal."]}, "run_times": {"this_property": ["The learned potential PET-OMat, relaxations of a supercell with a vacancy (59 atoms, 1 defect position): 30 s on 16 vCPUs (AMD EPYC).", "r²SCAN relaxation in a fixed cell, 7 runs (8 k-points): from 32 s (59 atoms, spin-polarised, 6 steps) to 3.5 min (59 atoms, 27 steps) on 16 vCPUs, summing to 12 min.", "r²SCAN single point, 12 runs: from 17 s to 1.8 min (both of those: 59 atoms, 8 k-points, spin-polarised) on 16 vCPUs, summing to 8.1 min.", "r²SCAN single point, 2 runs (5 atoms): 5 s (96 k-points) and 8 s (324 k-points) on 4 vCPUs (AMD EPYC).", "Together these used 5.5 vCPU-hours.", "Its runs, timed or not, include those on the perfect crystal, but not any shared ones behind its element's energy."]}}